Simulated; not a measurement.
{"formula": "Ca3Ga2P4", "space_group": "C2/c", "property": "point defect", "of": {"defect": "Ca vacancy", "site": ["Ca", "8f", 0.1215, 0.3728, 0.9759]}, "method": {"name": "r²SCAN supercell at one k-point, searched from several starting structures in PBEsol, corrected for its size, and set against HSE06's band edges", "program": "VASP 6.6.1, with our DFT code for the band edges and the permittivity, and pydefect 0.10.1 for the correction", "known_error": "This sort of defect wasn't checked systematically, but donors' levels deeper than 0.1 eV were 0.4 eV from measured ones on average, and anion vacancies' 0.6 eV; formation energies were 0.5 eV off for Schottky and Frenkel pairs, nearly all in halides, and a like calculation of neutral oxygen vacancies was 0.8 eV off."}, "notes": ["At a charge of 0 or above, the vacancy's holes can bond the anions around it in many ways. So further starting structures brought those anions together, or moved one towards the empty site. The most promising new structures, if any, were also relaxed in r²SCAN, and count where it finds them clearly lower. A still lower one isn't ruled out.", "Only the nearest neighbours are listed, so longer bonds may be left out.", "The remaining notes are on the crystal's structure and ground state.", "The gap in r²SCAN is typically 20 to 30% too narrow, by our tests."], "caution": "Some of these results are doubtful; see the notes after them.", "structure": {"cell": {"a": 12.619, "b": 9.851, "c": 6.454, "beta": 91.02}, "sites": [["Ca", "4e", 0, 0.1004, 0.25], ["Ca", "8f", 0.1215, 0.3728, 0.9759], ["Ga", "8f", 0.2026, 0.1213, 0.5918], ["P", "8f", 0.1141, 0.3279, 0.4785], ["P", "8f", 0.1539, 0.088, 0.9382]], "relaxed_in": "r²SCAN", "starting_structure": "a calculated one from the Materials Project"}, "values": {"host_band_gap_eV": 1.69, "stable_charges": [0, -1, -2], "transition_levels": [{"charges": "0/-1", "above_valence_band_eV": 0.01, "below_conduction_band_eV": 1.67, "kind": "shallow acceptor"}, {"charges": "-1/-2", "above_valence_band_eV": 0.06, "below_conduction_band_eV": 1.63, "kind": "shallow acceptor"}], "formation_energy_with_fermi_level_at_valence_band_top_eV": {"+2": 2.56, "0": 2.49, "-1": 2.5, "-2": 2.56}, "formation_energy_with_fermi_level_in_mid_gap_eV": 0.87, "growth_for_these_energies": {"favours_the_defect": "most", "chemical_potentials_from_elements_at_0_K_eV": {"Ca": -2.05}, "in_equilibrium_with": ["solid GaP from the Materials Project", "solid Ca₅Ga₂P₆ (structure by analogy)"]}, "opposite_growth": {"chemical_potentials_from_elements_at_0_K_eV": {"Ca": -1.92}, "in_equilibrium_with": ["solid Ca₃GaP₃ (structure by analogy)", "solid CaGa₂P₂ from the Materials Project"], "adds_to_formation_energy_eV": 0.13}}, "ground_state": {"method": "r²SCAN", "program": "our DFT code", "energy_above_hull_meV_per_atom": 0, "magnetic_order": "none"}, "notes_on_the_results": {"notes": ["Charges from +2 to −2 were calculated, in a supercell of 54 atoms whose images lie 9.9 Å apart. There, at one mean-value k-point, away from Γ, VASP relaxed 35 defect structures with PBEsol, and then, with r²SCAN, the best at each charge that the defect held. A relaxation stops, often at its first step in the second functional, once it is predicted to gain under 4 meV more in the first or 8 meV in the second, and that gain is counted. One that runs out of steps may have up to 50 meV left. The size correction (after Kumagai and Oba) uses a static permittivity of 15 to 24 by axis. Of two sites it is on the one that is lowest at a charge of −2, by 0.18 eV in PBEsol. Its other charges were started only there, and on another site its levels may differ.", "Aligned by the mean electrostatic potential, HSE06's valence-band top lies 0.22 eV below r²SCAN's, and its conduction-band bottom 0.15 eV above r²SCAN's, whose gap is 1.31 eV with the supercell's settings. Unless it is said below, a deep level stays put while those edges move, so its depth changes by that edge's shift.", "The level (0/−1) is shallow: no deeper state of its hole was found by a search that began in PBEsol, and a hydrogen-like model with a calculated band mass of 0.35 free-electron masses binds it by roughly 0.014 eV. The level (−1/−2) is shallow: no deeper state of its hole was found by a search that began in PBEsol, and a hydrogen-like model with a calculated band mass of 0.35 free-electron masses binds it by roughly 0.058 eV. No positive state was found to be stable in the gap (though +2 misses by only 0.08 eV).", "At a charge of −2, its 6 nearest P (at first 2.85 to 3.28 Å away) move by up to 0.2 Å outwards and 0.1 Å inwards, and its nearest Ga (at first 3.34 Å away) moves about 0.1 Å inwards.", "At a charge of +2 it or the atoms near it can rearrange, but the best such structure that was found misses being stable by 0.08 eV where it comes nearest: one P atom nearby moves 1.8 Å towards the site, and then has 2 P at 2.26 Å and 1 Ga at 2.46 Å.", "With the Fermi level at the valence-band top, the formation energy is 3.04 eV at a charge of +1. By these runs that charge is never stable, and in a larger cell the defect may not keep it.", "With the Fermi level less than 0.41 eV below the conduction-band bottom its energy is below zero, so it would form until it had pushed the Fermi level back."]}, "run_times": {"this_property": ["Our DFT code, r²SCAN single point (18 atoms, 24 k-points): 9 s on 4 vCPUs (AMD EPYC).", "Our DFT code, HSE06 single point with band energies (18 atoms, 50 k-points, bands at 3 k-points): 3.1 min on 32 vCPUs (AMD EPYC).", "Our DFT code, r²SCAN single point with band energies (18 atoms, 50 k-points, bands at 4 k-points): 15 s on 4 vCPUs (AMD EPYC).", "Our DFT code, r²SCAN DFPT Γ-point phonons, permittivity and Born charges with their ground state (18 atoms, 72 k-points, further k-points of its own for the field's response): 3.2 min on 16 vCPUs (AMD EPYC).", "pydefect, finite-size charge corrections, 23 runs: 2 to 3 s each on 4 vCPUs, summing to 53 s.", "Its runs, timed or not, include those on the perfect crystal, and any on an element, but not those behind its hull of competing phases."]}}